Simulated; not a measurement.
{"formula": "SrRu2Si2", "space_group": "I4/mmm", "property": "Bader charges", "method": {"name": "r²SCAN, with Bader's analysis of the density", "program": "our DFT code", "known_error": "In our tests on over 100 crystals, our DFT code's and VASP's mean charges of an element differed by 0.01 e in the median, and by about 0.3 e at most, in perchlorates, where our DFT code's match a calculation with all the electrons."}, "notes": ["A Bader charge is not an oxidation state: in a salt it's usually smaller, and in an alloy it also counts how the atoms share the space.", "Our own script averages the atoms' charges, and gives any maximum of the density on a bond between two like atoms of a non-metal or metalloid to those atoms.", "Electrons between the atoms, as in an electride, count as an atom's unless the density has a maximum there."], "structure": {"cell": {"a": 4.245, "c": 10.181}, "sites": [["Sr", "2a", 0, 0, 0], ["Ru", "4d", 0, 0.5, 0.25], ["Si", "4e", 0, 0, 0.3514]], "relaxed_in": "r²SCAN", "starting_structure": "a calculated one, made by putting other elements into a structure from the Materials Project or the Crystallography Open Database and relaxing it with the learned potential PET-OMat"}, "values": {"mean_charges_e": {"Sr": 1.41, "Ru": -1.01, "Si": 0.31}, "mean_basin_volumes_Å3": {"Sr": 17.5, "Ru": 20.8, "Si": 16.3}}, "ground_state": {"method": "r²SCAN", "program": "our DFT code", "energy_above_hull_meV_per_atom": 23, "magnetic_order": "none"}, "notes_on_the_results": {"notes": ["The remaining notes are on the crystal's structure and ground state.", "The crystal lies 23 meV per atom above another structure of this formula, one from Alexandria in space group Fddd."]}, "run_times": {"this_property": ["Our DFT code, r²SCAN single point with Bader charges (5 atoms, 972 k-points): 14 s on 4 vCPUs (Intel Xeon)."]}}